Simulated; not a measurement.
{"formula": "NaCa2C3H", "space_group": "P4/mbm", "property": "electric field gradients and quadrupole couplings", "method": {"name": "r²SCAN", "program": "dft", "known_error": "In our tests on 74 crystals, 83 quadrupole couplings of various elements lay typically 10% from the measured ones, and within 25% four times in five, though small ones can be far off."}, "notes": ["The gradients are for atoms at rest. Vzz is the tensor's principal value of largest size. A coupling is the size of eQVzz/h, for the isotope's tabulated quadrupole moment Q (Stone, IAEA, INDC(NDS)-0833, 2021). A site's number counts its element's sites in the structure's order.", "Our tests had no ²H. Where water or a CH₃, NH₃ or NH₄ group turns, a measured coupling is an average, and can be far smaller.", "The remaining notes are on the crystal's structure and ground state.", "The gap in r²SCAN is typically 20 to 30% too narrow, by our tests."], "structure": {"cell": {"a": 6.916, "c": 3.88}, "sites": [["Na", "2a", 0, 0, 0], ["Ca", "4h", 0.1805, 0.6805, 0.5], ["C", "2d", 0, 0.5, 0], ["C", "4g", 0.3643, 0.8643, 0], ["H", "2b", 0, 0, 0.5]], "relaxed_in": "r²SCAN", "starting_structure": "a calculated one, made by putting other elements into a structure from the Materials Project or the Crystallography Open Database and relaxing it with the learned potential PET-OMat"}, "values": {"sites": {"Na": {"Vzz_1e21_V_per_m2": -1.56, "asymmetry": 0.0, "Vzz_axis": "along c (towards a neighbouring H)", "isotope": "23Na", "quadrupole_coupling_size_MHz": 3.92, "highest_NQR_line_MHz": 1.96}, "Ca": {"Vzz_1e21_V_per_m2": 1.84, "asymmetry": 0.65, "isotope": "43Ca", "quadrupole_coupling_size_MHz": 1.82, "highest_NQR_line_MHz": 0.373}, "C1": {"Vzz_1e21_V_per_m2": -4.37, "asymmetry": 0.15}, "C2": {"Vzz_1e21_V_per_m2": -1.82, "asymmetry": 0.18}, "H": {"Vzz_1e21_V_per_m2": 0.35, "asymmetry": 0.0, "isotope": "2H", "quadrupole_coupling_size_MHz": 0.024, "highest_NQR_line_MHz": 0.018}}}, "ground_state": {"method": "r²SCAN", "program": "dft", "energy_above_hull_meV_per_atom": 32, "magnetic_order": "none"}, "run_times": {"this_property": ["r²SCAN single point with electric field gradients (14 atoms, 192 k-points): 8 s on 4 vCPUs (Intel Xeon)."]}}